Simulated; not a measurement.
{"formula": "Gd2.167Y0.833GaO6", "space_group": "Cmc2_1", "property": "random alloy", "of": {"alloy": "(Gd1-xYx)3GaO6", "x": 0.278}, "method": {"name": "r²SCAN on a special quasirandom cell of 60 atoms, at 0 K and without the entropy of mixing; the gap is HSE06's without spin–orbit coupling, from that cell's highest filled level to its lowest empty one", "program": "The DFT code, and icet 4.0 for the arrangement", "known_error": "In our tests on crystals other than halides to which it gave 4 to 6 eV, HSE06 missed 14 measured band gaps by 0.4 eV on average, nearly always too narrow, and 28 edges of absorption by as much, either way."}, "notes": ["The gap is that of one small arrangement, whose outermost levels may lie on a few atoms, so it can differ in a larger cell.", "r²SCAN can choose the wrong magnetic order for an end member, or give one to a crystal that really has none.", "The distances are means over each shared site's 7 nearest atoms.", "Y is spread evenly over 2 kinds of site, though real atoms may prefer one."], "values": {"band_gap_eV": 5.28, "mixing_energy_meV_per_atom": 1.3, "interaction_parameter_eV_per_shared_site": 0.021, "formation_energy_eV_per_atom": -3.376, "net_spin_moment_μB_per_atom": null, "mean_sizes_of_spin_moments_in_atomic_spheres_μB": {"Gd": 6.84}, "density_g_per_cm3": 7.04, "volume_Å3_per_atom": 13.69, "volume_above_vegards_law_percent": 0.0, "mean_nearest_neighbour_distances_Å": {"Gd–O": 2.39, "Y–O": 2.36}}, "structure": {"cell": {"a": 8.947, "b": 11.215, "c": 5.456}, "sites": [[{"Gd": 0.722, "Y": 0.278}, "4a", 0, 0.1029, 0], [{"Gd": 0.722, "Y": 0.278}, "8b", 0.1932, 0.3944, 0.0456], ["Ga", "4a", 0, 0.3071, 0.5781], ["O", "4a", 0, 0.2845, 0.2448], ["O", "4a", 0, 0.4596, 0.7163], ["O", "8b", 0.1565, 0.237, 0.7527], ["O", "8b", 0.1599, 0.0157, 0.2741]], "relaxed_in": "r²SCAN", "starting_structure": "one between the relaxed Gd3GaO6 and Y3GaO6, both begun in the structure of Gd3GaO6, which is a measured one from the Crystallography Open Database"}, "ground_state": {"method": "r²SCAN", "program": "dft", "energy_above_hull_meV_per_atom": 1}, "notes_on_the_results": {"notes": ["The cell's spins were started in the antiferromagnetic order that was found for Gd3GaO6. No other start was tried, so a lower state may exist, and a real alloy's spins may be disordered. The mixing energy is taken from each end member's own lowest state, which for Y3GaO6 has no moments.", "The cell's net moment of 0.35 μB per atom doesn't count as a value, since it depends on how this one arrangement shares the atoms between the two directions of spin.", "The structure is the supercell's average, in Gd3GaO6's symmetry, and the atoms lie up to 0.04 Å from its sites. A learned potential took the relaxation's first steps, and DFT finished it.", "The formation energy is relative to ferromagnetic hcp Gd, hcp Y (ferromagnetic in r²SCAN, unlike the real metal; the moments lower that metal by about 40 meV per Y atom), α-Ga and O₂ molecules."]}, "run_times": {"this_property": ["r²SCAN single point, 4 runs (20 atoms, spin-polarised): from 27 s (48 k-points, light settings) to 72 s (175 k-points) on 4 vCPUs, summing to 2.8 min.", "r²SCAN single point, 18 runs (spin-polarised): from 11 s (20 atoms, 48 k-points, light settings) to 34 s (20 atoms, 175 k-points) on 16 vCPUs (AMD EPYC), summing to 4.9 min.", "r²SCAN single point (20 atoms, 175 k-points, spin-polarised): 4 s on one H100 GPU.", "r²SCAN relaxation (20 atoms, 48 k-points, spin-polarised, 5 steps): 53 s on 4 vCPUs (Intel Xeon 6975P-C).", "r²SCAN single point with band energies (20 atoms, 175 k-points, bands at 78 k-points, spin-polarised): 5 s on one H100 GPU.", "r²SCAN single point with band energies (20 atoms, 175 k-points, bands at 10 k-points, spin-polarised): 52 s on 16 vCPUs (AMD EPYC).", "The learned potential PET-MAD, first guess at the structure, which DFT may not use (20 atoms): 13 s on 4 vCPUs (AMD EPYC).", "r²SCAN single point, 2 runs (20 atoms): 26 s (48 k-points, spin-polarised) and 29 s (180 k-points) on 4 vCPUs (AMD EPYC).", "r²SCAN single point (60 atoms, 60 k-points, spin-polarised): 3.1 min on 16 vCPUs (AMD EPYC).", "r²SCAN relaxation, 2 runs (5 steps): 11 s (20 atoms, 48 k-points) and 1.8 min (60 atoms, 18 k-points, spin-polarised) on 16 vCPUs (AMD EPYC).", "r²SCAN single point with band energies, 3 runs: from 12 s (20 atoms, 48 k-points, bands at 67 k-points) to 5.1 min (60 atoms, 60 k-points, bands at 64 k-points, spin-polarised) on 16 vCPUs (AMD EPYC), summing to 9.9 min.", "r²SCAN single point with band energies (20 atoms, 48 k-points, bands at 16 k-points): 17 s on 4 vCPUs (AMD EPYC).", "The learned potential PET-OMat, relaxations of the shaken end members, with the choice of their supercell (60 atoms): 38 s on 4 vCPUs (AMD EPYC).", "icet and the learned potential PET-OMat, search for a special quasirandom structure, and its relaxation to start DFT from (60 atoms): 41 s on 4 vCPUs (AMD EPYC).", "HSE06 single point with band energies (60 atoms, 8 k-points, bands at 1 k-point, spin-polarised): 1.8 min on 32 vCPUs (AMD EPYC).", "Together these used 6.9 vCPU-hours and 8 s of an H100.", "Its runs, timed or not, include those on its pure end members."]}}